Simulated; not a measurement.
{"formula": "HfTi2Pd2", "space_group": "I4/mmm", "property": "magnetic moments under pressure", "method": {"name": "r²SCAN, from cells of slightly less and more volume with the shape and atoms relaxed, at 0 K", "program": "dft", "known_error": "In our tests of r²SCAN on three strongly magnetic metals, the net moment's fall with pressure was within 12% of the measured one in two of them, but three times too small in YFe₂, and in 29 crystals whose d ln m/d ln V was 1 or more, another meta-GGA found no magnetic order in half, and typically differed by a factor of two in the rest."}, "notes": ["The values leave out spin–orbit coupling."], "caution": "The crystal's structure or ground state is in some doubt; see the notes after the results.", "values": {"log_moment_slope_with_log_volume": 8.21, "hydrostatic_bulk_modulus_GPa": 148}, "structure": {"cell": {"a": 3.046, "c": 17.964}, "sites": [["Hf", "2a", 0, 0, 0], ["Ti", "4e", 0, 0, 0.201], ["Pd", "4e", 0, 0, 0.39]], "relaxed_in": "r²SCAN", "starting_structure": "a calculated one from the Alexandria database"}, "ground_state": {"method": "r²SCAN", "program": "dft", "energy_above_hull_meV_per_atom": 36, "magnetic_order": "ferromagnetic", "kind_of_order_is_decided_in_this_method": false}, "notes_on_the_results": {"notes": ["With 2% less and more volume (steps of 0.02 in ln V), and the shape and atoms relaxed, in the same magnetic order, the pressure changes by +3.09 and −2.84 GPa, which is a bulk modulus of 148 GPa. Each 1% of volume changes a by 0.43% and c by 0.14%.", "The integral of the spin density's size, which is 0.07 μB per atom, changes by −15.28% when squeezed and by +17.58% when stretched, so d ln m/d ln V is 8.21. The net moment changes by −0.046 and +0.056 μB per formula unit.", "The remaining notes are on the crystal's structure and ground state.", "The magnetic order is undecided, since the lowest states are too close to rank with confidence. DFT often gives a metal weak moments that the real one lacks, so this one's may not be real."]}, "run_times": {"this_property": ["r²SCAN relaxation in a fixed cell, 5 runs (5 atoms, 1,024 k-points, spin-polarised): from 12 s (2 steps) to 19 s (3 steps) on 16 vCPUs (AMD EPYC), summing to 75 s."]}}